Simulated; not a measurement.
{"series": "Nb on In's site in different crystals", "what_changes": "the host, in order of its band gap", "about": "These values are gathered from the members' own records, and the series may have further members that aren't given here. A pair of members is compared in the methods that have both. The methods disagree on it if two put it in opposite orders, each by more than any stated margin, and it's otherwise too close to tell if one is within that margin. Signs are counted likewise. A percentage is null where the mean size is within the margin. Agreement between methods doesn't show that they're right.", "quantities": [{"quantity": "the donor level, at which it stops being positive, in eV below the conduction-band bottom", "methods_and_checks": ["Each member is one guest atom in a supercell at one k-point, corrected for the cell's size, and usually by a larger cell in r²SCAN, which in narrow gaps has four. With VASP its structures were searched for in PBEsol and relaxed in r²SCAN, with rVV10 where that is named. The hybrids HSE06 and DD-RSH-CAM, in our DFT code, start mainly from those and from each other's, and r²SCAN's levels are set against HSE06's band edges, so the three aren't independent. Spin–orbit coupling is left out. Where an element has several sites, members may be on different ones. A value that isn't settled is left out, and the members' own records have further doubts. On 104 measured levels r²SCAN was 14% of the gap off on average, which passed our mark. It missed on 3d metals on a site and in Ge. On 105 measured levels HSE06 was 13% of the gap off on average, which passed our mark. It missed on 3d metals on a site, on interstitials and in Ge. On 98 measured levels DD-RSH-CAM was 16% of the gap off on average, which passed our mark. It missed on 3d metals on a site, on interstitials, in Ge, on single acceptors, on interstitial hydrogen and on 3d metals. The tests of the method as it's run here weren't blind: the calculation, and our rules for which values count, were refined after results on those cases had been seen, though nothing was fitted to them. In earlier blind tests against measurement, all three passed our mark on hydrogen and missed it on single donors, and r²SCAN passed it on 3d metals and missed it on single acceptors. A level in the gap is never negative, so the tally of signs says nothing here."], "members": [{"member": "InN (P6_3mc)", "note": "A hydrogen-like model gives it in each method.", "r²SCAN": 0.01, "HSE06": 0.0, "DD-RSH-CAM": 0.0}, {"member": "InSb (F-43m)", "note": "None was found in HSE06 and DD-RSH-CAM.", "r²SCAN+rVV10": 0.33}, {"member": "InAs (F-43m)", "r²SCAN+rVV10": 0.02, "HSE06": 0.08, "DD-RSH-CAM": 0.21}, {"member": "In3AlAs4 (P-43m)", "r²SCAN+rVV10": 0.43, "HSE06": 0.5, "DD-RSH-CAM": 0.63}, {"member": "InP (F-43m)", "r²SCAN+rVV10": 0.76, "HSE06": 0.81, "DD-RSH-CAM": 0.83}, {"member": "In2O3 (Ia-3)", "note": "A hydrogen-like model gives it in each method.", "r²SCAN": 0.03, "HSE06": 0.03, "DD-RSH-CAM": 0.03}, {"member": "InAl3As4 (P-43m)", "r²SCAN": 1.45, "HSE06": 1.54, "DD-RSH-CAM": 1.65}, {"member": "InAlP2 (P-4m2)", "r²SCAN": 1.32, "HSE06": 1.4, "DD-RSH-CAM": 1.47}, {"member": "InAl3P4 (P-43m)", "r²SCAN": 1.38, "HSE06": 1.48, "DD-RSH-CAM": 1.59}, {"member": "InAl7N8 (Cm)", "r²SCAN": 0.86, "HSE06": 0.97, "DD-RSH-CAM": 1.18}], "agreement": {"margin": 0.05, "all methods": {"on_each_member's_sign": {"agree": 6, "disagree": 0, "too_close_to_tell": 3}, "on_each_pair's_order": {"agree": 34, "disagree": 0, "too_close_to_tell": 2}}, "DD-RSH-CAM against HSE06": {"on_each_member's_sign": {"agree": 7, "disagree": 0, "too_close_to_tell": 2}, "on_each_pair's_order": {"agree": 34, "disagree": 0, "too_close_to_tell": 2}, "mean_difference": 0.0867, "mean_absolute_difference_as_percent_of_the_mean_size": 11.5, "mean_absolute_difference_in_changes_between_members_as_percent_of_their_mean_size": 10.9}, "r²SCAN against HSE06": {"on_each_member's_sign": {"agree": 4, "disagree": 0, "too_close_to_tell": 2}, "on_each_pair's_order": {"agree": 14, "disagree": 0, "too_close_to_tell": 1}, "mean_difference": -0.0617, "mean_absolute_difference_as_percent_of_the_mean_size": 7.2, "mean_absolute_difference_in_changes_between_members_as_percent_of_their_mean_size": 7.3}, "r²SCAN+rVV10 against HSE06": {"on_each_member's_sign": {"agree": 2, "disagree": 0, "too_close_to_tell": 1}, "on_each_pair's_order": {"agree": 3, "disagree": 0}, "mean_difference": -0.06, "mean_absolute_difference_as_percent_of_the_mean_size": 12.9, "mean_absolute_difference_in_changes_between_members_as_percent_of_their_mean_size": 2.7}}}, {"quantity": "the acceptor level, at which it turns negative, in eV above the valence-band top", "methods_and_checks": ["Each member is one guest atom in a supercell at one k-point, corrected for the cell's size, and usually by a larger cell in r²SCAN, which in narrow gaps has four. With VASP its structures were searched for in PBEsol and relaxed in r²SCAN, with rVV10 where that is named. The hybrids HSE06 and DD-RSH-CAM, in our DFT code, start mainly from those and from each other's, and r²SCAN's levels are set against HSE06's band edges, so the three aren't independent. Spin–orbit coupling is left out. Where an element has several sites, members may be on different ones. A value that isn't settled is left out, and the members' own records have further doubts. On 104 measured levels r²SCAN was 14% of the gap off on average, which passed our mark. It missed on 3d metals on a site and in Ge. On 105 measured levels HSE06 was 13% of the gap off on average, which passed our mark. It missed on 3d metals on a site, on interstitials and in Ge. On 98 measured levels DD-RSH-CAM was 16% of the gap off on average, which passed our mark. It missed on 3d metals on a site, on interstitials, in Ge, on single acceptors, on interstitial hydrogen and on 3d metals. The tests of the method as it's run here weren't blind: the calculation, and our rules for which values count, were refined after results on those cases had been seen, though nothing was fitted to them. In earlier blind tests against measurement, all three passed our mark on hydrogen and missed it on single donors, and r²SCAN passed it on 3d metals and missed it on single acceptors. A level in the gap is never negative, so the tally of signs says nothing here."], "members": [{"member": "InN (P6_3mc)", "note": "None is counted, though there may be one, in each method."}, {"member": "InSb (F-43m)", "note": "None was found in each method."}, {"member": "InAs (F-43m)", "note": "None was found in each method."}, {"member": "In3AlAs4 (P-43m)", "note": "None was found in HSE06 and DD-RSH-CAM. None is counted, though there may be one, in r²SCAN+rVV10."}, {"member": "InP (F-43m)", "note": "None was found in each method."}, {"member": "In2O3 (Ia-3)", "note": "None is counted, though there may be one, in each method."}, {"member": "ZnInGaO4 (R3m)", "note": "None is counted, though there may be one, in each method."}, {"member": "InAl3As4 (P-43m)", "note": "None was found in r²SCAN.", "HSE06": 2.09, "DD-RSH-CAM": 2.15}, {"member": "InAlP2 (P-4m2)", "r²SCAN": 2.2, "HSE06": 2.16, "DD-RSH-CAM": 2.23}, {"member": "InAl3P4 (P-43m)", "note": "None was found in r²SCAN.", "HSE06": 2.39, "DD-RSH-CAM": 2.48}, {"member": "InAl7N8 (Cm)", "note": "None was found in each method."}], "agreement": {"margin": 0.05, "all methods": {"on_each_member's_sign": {"agree": 3, "disagree": 0}, "on_each_pair's_order": {"agree": 3, "disagree": 0}}, "DD-RSH-CAM against HSE06": {"on_each_member's_sign": {"agree": 3, "disagree": 0}, "on_each_pair's_order": {"agree": 3, "disagree": 0}, "mean_difference": 0.0733, "mean_absolute_difference_as_percent_of_the_mean_size": 3.3, "mean_absolute_difference_in_changes_between_members_as_percent_of_their_mean_size": 10.0}}}, {"quantity": "formation energy from the elements at 0 K, with the Fermi level in mid-gap, in eV", "methods_and_checks": ["The guest comes from its element at 0 K, and any atom that it replaces returns to its own, so no compound limits their chemical potentials. The Fermi level is in the middle of HSE06's gap, and each method has its own lowest charge there. The elements have r²SCAN's structures and magnetic orders in each method, but for weak moments and moves worth under 0.05 eV, and any change that r²SCAN found in a larger supercell is added in each. Unless it's noted otherwise, the r²SCAN and rev-vdW-DF2 values are VASP's, shifted by our DFT code's difference from it on single points in r²SCAN. The HSE06 value comes from the same code and supercells as its levels, with no dispersion forces. The rev-vdW-DF2 value comes from single points in VASP on r²SCAN's structures and spins, at each charge within 0.5 eV of the lowest in r²SCAN. HSE06's and rev-vdW-DF2's formation energies haven't been checked against measurements."], "members": [{"member": "InN (P6_3mc)", "note": "HSE06's value rests on elemental Nb, and a hybrid is poorly suited to a metal with partly filled d bands.", "r²SCAN": -4.58, "HSE06": -4.62, "rev-vdW-DF2": -4.4}, {"member": "InSb (F-43m)", "note": "The charge in mid-gap is 0 in r²SCAN+rVV10, 0 in HSE06, +1 in rev-vdW-DF2. HSE06's value rests on elemental Nb, and a hybrid is poorly suited to a metal with partly filled d bands.", "r²SCAN+rVV10": 1.9, "HSE06": 1.84, "rev-vdW-DF2": 2.04}, {"member": "InAs (F-43m)", "note": "The charge in mid-gap is +1 in r²SCAN+rVV10, +1 in HSE06, +2 in rev-vdW-DF2. HSE06's value rests on elemental Nb, and a hybrid is poorly suited to a metal with partly filled d bands.", "r²SCAN+rVV10": 1.18, "HSE06": 1.14, "rev-vdW-DF2": 1.06}, {"member": "In3AlAs4 (P-43m)", "note": "HSE06's value rests on elemental Nb, and a hybrid is poorly suited to a metal with partly filled d bands.", "r²SCAN+rVV10": 1.35, "HSE06": 1.28, "rev-vdW-DF2": 1.36}, {"member": "InP (F-43m)", "note": "The charge in mid-gap is 0 in r²SCAN+rVV10, 0 in HSE06, +1 in rev-vdW-DF2. HSE06's value rests on elemental Nb, and a hybrid is poorly suited to a metal with partly filled d bands.", "r²SCAN+rVV10": 0.99, "HSE06": 0.89, "rev-vdW-DF2": 1.05}, {"member": "In2O3 (Ia-3)", "note": "HSE06's value rests on elemental Nb, and a hybrid is poorly suited to a metal with partly filled d bands.", "r²SCAN": -5.64, "HSE06": -5.79, "rev-vdW-DF2": -5.65}, {"member": "ZnInGaO4 (R3m)", "note": "HSE06's value rests on elemental Nb, and a hybrid is poorly suited to a metal with partly filled d bands.", "r²SCAN": -4.16, "HSE06": -4.42, "rev-vdW-DF2": -4.24}, {"member": "InAl3As4 (P-43m)", "note": "HSE06's value rests on elemental Nb, and a hybrid is poorly suited to a metal with partly filled d bands.", "r²SCAN": 1.62, "HSE06": 1.52, "rev-vdW-DF2": 1.92}, {"member": "InAlP2 (P-4m2)", "note": "HSE06's value rests on elemental Nb, and a hybrid is poorly suited to a metal with partly filled d bands.", "r²SCAN": 1.15, "HSE06": 1.07, "rev-vdW-DF2": 1.35}, {"member": "InAl3P4 (P-43m)", "note": "HSE06's value rests on elemental Nb, and a hybrid is poorly suited to a metal with partly filled d bands.", "r²SCAN": 1.27, "HSE06": 1.17, "rev-vdW-DF2": 1.51}, {"member": "InAl7N8 (Cm)", "note": "HSE06's value rests on elemental Nb, and a hybrid is poorly suited to a metal with partly filled d bands.", "r²SCAN": -1.61, "HSE06": -1.6, "rev-vdW-DF2": -1.54}], "agreement": {"margin": 0.1, "all methods": {"on_each_member's_sign": {"agree": 11, "disagree": 0}, "on_each_pair's_order": {"agree": 49, "disagree": 1, "too_close_to_tell": 5}}, "rev-vdW-DF2 against HSE06": {"on_each_member's_sign": {"agree": 11, "disagree": 0}, "on_each_pair's_order": {"agree": 49, "disagree": 1, "too_close_to_tell": 5}, "mean_difference": 0.18, "mean_absolute_difference_as_percent_of_the_mean_size": 8.4, "mean_absolute_difference_in_changes_between_members_as_percent_of_their_mean_size": 5.0}, "r²SCAN against HSE06": {"on_each_member's_sign": {"agree": 7, "disagree": 0}, "on_each_pair's_order": {"agree": 20, "disagree": 0, "too_close_to_tell": 1}, "mean_difference": 0.103, "mean_absolute_difference_as_percent_of_the_mean_size": 3.7, "mean_absolute_difference_in_changes_between_members_as_percent_of_their_mean_size": 2.7}, "r²SCAN+rVV10 against HSE06": {"on_each_member's_sign": {"agree": 4, "disagree": 0}, "on_each_pair's_order": {"agree": 6, "disagree": 0}, "mean_difference": 0.0675, "mean_absolute_difference_as_percent_of_the_mean_size": 5.2, "mean_absolute_difference_in_changes_between_members_as_percent_of_their_mean_size": 6.4}}}]}